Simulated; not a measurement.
{"formula": "Dy3CuGeSe7", "space_group": "P6_3", "property": "point defect", "of": {"defect": "Zr on Dy's site"}, "method": {"name": "HSE06 supercell at one k-point, with the atoms held where r²SCAN left them after a search in PBEsol, and corrected for its size", "program": "VASP 6.6.1, with our DFT code for the band gap and the permittivities, and pydefect 0.10.1 for the correction"}, "notes": ["Charges from +1 to −3 were calculated, in a supercell of 48 atoms whose images lie 10.2 Å apart. There, at one mean-value k-point, away from Γ, VASP relaxed 20 defect structures with PBEsol, and then, with r²SCAN, the best at each charge that the defect held. A relaxation stops, often at its first step in the second functional, once it is predicted to gain under 4 meV more in the first or 8 meV in the second, and that gain is counted. One that runs out of steps may have up to 50 meV left. The size correction (after Kumagai and Oba) uses a static permittivity of 16.3 to 16.6 by axis.", "Only the nearest neighbours are listed, so longer bonds may be left out.", "The remaining notes are on the crystal's structure and ground state.", "Dy is calculated as trivalent, with its 4f electrons held in the core, so their moment and levels are left out. Its PAW file is pslibrary's, regenerated with an added f projector that was set by agreement with VASP.", "r²SCAN puts Cu's and Ag's filled d levels too high, so such a compound's gap is typically 0.6 to 1.1 eV too narrow, and can close."], "caution": "Some of these results are doubtful; see the notes after them.", "values": {"host_band_gap_eV": 2.04, "stable_charges": null, "transition_levels": [{"charges": "+1/0", "above_valence_band_eV": 1.59, "below_conduction_band_eV": 0.45}, {"charges": "0/-3", "above_valence_band_eV": null, "below_conduction_band_eV": null}]}, "structure": {"cell": {"a": 10.234, "c": 6.168}, "sites": [["Dy", "6c", 0.1411, 0.3574, 0], ["Cu", "2a", 0, 0, 0.4271], ["Ge", "2b", "1/3", "2/3", 0.5832], ["Se", "2b", "1/3", "2/3", 0.2031], ["Se", "6c", 0.0931, 0.5719, 0.746], ["Se", "6c", 0.107, 0.262, 0.4485]], "relaxed_in": "r²SCAN", "starting_structure": "a measured one from the Crystallography Open Database"}, "ground_state": {"method": "r²SCAN", "program": "our DFT code", "energy_above_hull_meV_per_atom": 7, "magnetic_order_without_4f_moments": "none"}, "notes_on_the_results": {"notes": ["VASP then ran HSE06 on five of the defect's structures and on the perfect cell, with the atoms held. Those are the states that were stable in r²SCAN or might become so, with any other spin that lay lowest in PBEsol but that neither of the two could hold, and the hybrid hasn't tested any other charge. The valence-band top is the perfect cell's highest level, moved by r²SCAN's step from its k-point to the true top, and the gap of 2.0 eV is HSE06's by our DFT code. The 4f electrons of Dy are held in the core, so any band edge, level or trapping that they would bring is left out.", "The study in r²SCAN has these doubts. The charge −1 misses being stable by 0.31 eV. But its electron is taken to move with the conduction-band bottom from r²SCAN to HSE06, which adds 0.35 eV, while those at −3 aren't, in much the same structure. So it may be stable, and its energy and levels aren't settled. Whether a charge more negative than 0 is stable isn't known, since that turns on an energy that this method can't give. The hybrid ran only on its structures, so a level beside a charge of −1 isn't settled here either.", "As the Fermi level rises through the gap, the defect's charge seems to go from +1 to 0, then −3. (+1/0) lies 1.59 eV above the valence-band top and 0.45 eV below the conduction-band bottom. (0/−3) isn't settled, and came out 1.99 eV above the valence-band top and 0.05 eV below the conduction-band bottom. It takes more than one electron at once (negative U), and there the charge −1 lies 0.09 eV higher and −2 lies 0.15 eV higher.", "Counting from the valence-band top, the study from r²SCAN's energies, in the same gap, has (+1/0) at 1.62 eV; (0/−3) at 1.91 eV. Not all of that study's levels are settled.", "At a charge of +1, it has 7 Se at 2.69 to 3.14 Å and 1 Cu at 3.07 Å, where Dy had 7 Se at 2.84 to 3.21 Å and 1 Cu at 3.22 Å. At a charge of 0, with one unpaired electron and 82% of the atoms' spin on one Zr, it has 7 Se at 2.81 to 3.18 Å and 1 Cu at 3.22 Å, where Dy had 7 Se at 2.84 to 3.21 Å and 1 Cu at 3.22 Å. At a charge of −3, it has 7 Se at 2.75 to 3.01 Å and 1 Cu at 3.29 Å, where Dy had 7 Se at 2.84 to 3.21 Å and 1 Cu at 3.22 Å.", "Where Zr has a partly filled d or f shell, its levels are less sure, since its structures and spins come from semilocal functionals, and a hybrid too can misplace such a shell. That near the conduction-band bottom, and at so high a charge, (0/−3) may not lie in the gap at all, given the error of the correction for the cell's size. At a charge of −1 the extra electrons spread widely from each of the search's usual starting structures that settled in PBEsol, whose conduction band lies too low. So four distorted starting structures were relaxed again at a k-point where that band lies 0.29 eV higher. None gave a settled structure with those electrons localised in the gap. A DX centre isn't ruled out."], "on_the_method": {"known_error": "Twenty donors' levels were 0.13 eV from measured ones on average, but the eight deeper than 0.1 eV were 0.3 off and the worst 1.2."}}, "run_times": {"this_property": ["Our DFT code, r²SCAN single point (24 atoms, 36 k-points): 47 s on 4 vCPUs (AMD EPYC).", "Our DFT code, HSE06 single point with band energies (24 atoms, 45 k-points, bands at 2 k-points): 5.0 min on 32 vCPUs (AMD EPYC).", "Our DFT code, r²SCAN single point with band energies (24 atoms, 45 k-points, bands at 4 k-points): 56 s on 4 vCPUs (AMD EPYC).", "Our DFT code, r²SCAN DFPT Γ-point phonons, permittivity and Born charges with their ground state (24 atoms, 45 k-points, 288-point k-mesh for the field's response in a reduced basis): 59 min on 16 vCPUs (AMD EPYC).", "pydefect, finite-size charge corrections, 27 runs: 2 to 3 s each on 4 vCPUs, summing to 66 s.", "Its runs, timed or not, include those on the perfect crystal, and the semilocal search for the defect's structures."]}}